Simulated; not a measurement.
{"formula": "LiSr3NbO6", "space_group": "R-3c", "property": "Seebeck coefficient against doping and temperature", "of": {"carriers": "holes"}, "method": {"name": "Boltzmann equation at a constant relaxation time, on HSE06's bands with spin–orbit coupling, as our own script fitted them to its levels and r²SCAN's", "program": "The DFT code and BoltzTraP2 26.3.1", "known_error": "In our only tests with gaps over 1 eV in r²SCAN, on three oxides and TiCoSb, whose gaps reach 2.2 eV, it fell short of all 14 measured coefficients, typically by a third."}, "notes": ["BoltzTraP2 interpolated the bands from 111 k-points that symmetry leaves distinct, and misses further points near the edges by about 1 meV.", "Each mass is that of one parabolic band with as many holes and the same conductivity or Seebeck coefficient.", "The values without an axis are for grains of all orientations side by side.", "While one sign of carrier conducts, the coefficient depends on how the relaxation time changes with energy, and not on its length. The second set of values has scattering in proportion to the density of states, which in doped crystals missed measurements by more, nearly always falling short, and sometimes had the wrong sign.", "Doping only moves the Fermi level in the static crystal's bands, which is crude at 10²¹ per cm³. Phonon drag and polarons are left out, and whether the crystal can be so doped or so heated isn't calculated.", "The remaining notes are on the crystal's structure and ground state.", "In a wide-gap oxide of Ti, V, Nb, Ta, Mo or W, the gap in r²SCAN is typically 0 to 15% below the measured edge of absorption, by our tests."], "caution": "Some of these results are doubtful; see the notes after them.", "values": {"net_doping_per_cm3": [1e+18, 1e+19, 1e+20, 1e+21], "seebeck_coefficient_microvolt_per_K": {"300 K": [716, 517, 321, 139], "600 K": [797, 598, 401, 207], "900 K": [841, 643, 444, 248]}, "seebeck_coefficient_with_scattering_by_density_of_states_microvolt_per_K": {"300 K": [660, 462, 266, 88], "600 K": [745, 547, 349, 158], "900 K": [796, 598, 399, 205]}, "seebeck_coefficient_by_axis_microvolt_per_K": {"a": {"300 K": [714, 516, 320, 142], "600 K": [804, 606, 408, 216], "900 K": [849, 650, 452, 256]}, "c": {"300 K": [717, 519, 322, 135], "600 K": [789, 591, 393, 198], "900 K": [832, 634, 436, 240]}}, "conductivity_over_relaxation_time_1e18_per_ohm_m_s": {"300 K": [0.0093, 0.093, 0.92, 8.0], "600 K": [0.0064, 0.064, 0.64, 5.9], "900 K": [0.0048, 0.048, 0.47, 4.4]}, "conductivity_over_relaxation_time_by_axis_1e18_per_ohm_m_s": {"a": {"300 K": [0.0069, 0.069, 0.68, 5.8], "600 K": [0.0049, 0.049, 0.49, 4.5], "900 K": [0.0038, 0.038, 0.37, 3.5]}, "c": {"300 K": [0.014, 0.14, 1.4, 12], "600 K": [0.0095, 0.095, 0.94, 8.5], "900 K": [0.0068, 0.067, 0.67, 6.2]}}, "fermi_level_below_the_valence_band_top_eV": {"300 K": [-0.16, -0.1, -0.03, 0.04], "600 K": [-0.37, -0.25, -0.13, 0.0], "900 K": [-0.61, -0.43, -0.25, -0.07]}, "conductivity_mass_in_electron_masses": {"300 K": [3.0, 3.0, 3.1, 3.5], "600 K": [4.4, 4.4, 4.4, 4.8], "900 K": [5.9, 5.9, 6.0, 6.3]}, "seebeck_mass_in_electron_masses": {"300 K": [5.6, 5.6, 5.6, 5.5], "600 K": [5.2, 5.2, 5.2, 5.1], "900 K": [4.9, 4.9, 4.9, 4.8]}, "highest_power_factor_over_relaxation_time_1e10_W_per_m_K2_s": {"300 K": 16, "600 K": 25, "900 K": 27}, "doping_at_that_power_factor_per_cm3": {"300 K": 7e+20, "600 K": 1e+21, "900 K": 1e+21}, "seebeck_coefficient_at_that_power_factor_microvolt_per_K": {"300 K": 163, "600 K": 207, "900 K": 248}, "gap_of_these_bands_eV": 4.87}, "structure": {"cell": {"a": 9.802, "c": 11.17}, "sites": [["Li", "6a", 0, 0, 0.25], ["Sr", "18e", 0.3534, 0, 0.25], ["Nb", "6b", 0, 0, 0], ["O", "36f", 0.0243, 0.1763, 0.3955]], "relaxed_in": "r²SCAN", "starting_structure": "a calculated one from the Materials Project"}, "ground_state": {"method": "r²SCAN", "program": "dft", "energy_above_hull_meV_per_atom": 0, "magnetic_order": "none"}, "notes_on_the_results": {"notes": ["The bands are r²SCAN's, corrected by a fit to HSE06's own levels at 36 k-points. Near the edges the fit misses a point that is left out of it by about 1 meV, on average.", "The bands have a gap of 4.87 eV, against a gap of 3.84 eV in r²SCAN with spin–orbit coupling.", "Within 0.3 eV of their top, the valence bands have maxima at the zone-boundary point k = (0.5, 0.5, 0) (3 valleys), at the zone-boundary point k = (0, 1, 0.5) (one valley, 0.09 eV lower) and at Γ (one valley, 0.25 eV lower). Here k is in the reciprocal axes of the conventional cell. Valleys with a barrier of under 15 meV between them count as one.", "The highest power factor is sought among the dopings of 10¹⁷ to 10²¹ per cm³ that give the coefficient the carriers' own sign, and leave the Fermi level within 0.5 eV of the gap. At 600 and 900 K it is still rising at one of those limits."]}, "run_times": {"this_property": ["r²SCAN+SOC single point with band energies, 6 runs (22 atoms, 32 k-points): from 8 s (bands at 3 k-points) to 38 s (bands at 56 k-points) on 16 vCPUs (AMD EPYC), summing to 2.1 min.", "Gaussian-process model of a hybrid's correction to the bands, 3 runs: 1 to 2 s each on 4 vCPUs (Intel Xeon), summing to 5 s.", "HSE06+SOC single point with band energies, 5 runs (22 atoms, 3×3×3 k-mesh, bands at 6 k-points, light settings): 81 to 96 s each on 32 vCPUs (AMD EPYC), summing to 7.1 min.", "BoltzTraP2, band interpolation and Boltzmann transport (22 atoms, 21 bands, 111 irreducible k-points): 5 s on 4 vCPUs (Intel Xeon).", "BoltzTraP2, band interpolation and search for valleys (22 atoms, 21 bands, 111 irreducible k-points): 3 s on 4 vCPUs (Intel Xeon).", "Together these used 4.4 vCPU-hours."]}}